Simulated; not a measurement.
{"formula": "Cu2In2SeS3", "space_group": "C2", "property": "point defect", "of": {"defect": "In on Cu's site"}, "method": {"name": "r²SCAN supercell at one k-point, searched from several starting structures in PBEsol, corrected for its size, and set against HSE06's band edges", "program": "VASP 6.6.1, with our DFT code for the band edges and the permittivity, and pydefect 0.10.1 for the correction", "known_error": "This sort of defect wasn't checked systematically, but donors' levels deeper than 0.1 eV were 0.4 eV from measured ones on average, and anion vacancies' 0.6 eV; formation energies were 0.5 eV off for Schottky and Frenkel pairs, nearly all in halides, and a like calculation of neutral oxygen vacancies was 0.8 eV off."}, "notes": ["Only the nearest neighbours are listed, so longer bonds may be left out.", "The remaining notes are on the crystal's structure and ground state.", "r²SCAN puts Cu's and Ag's filled d levels too high, so such a compound's gap is typically 0.6 to 1.1 eV too narrow, and can close."], "caution": "Some of these results are doubtful; see the notes after them.", "structure": {"cell": {"a": 12.565, "b": 5.593, "c": 5.586, "beta": 116.28}, "sites": [["Cu", "4c", 0.1324, 0, 0.3984], ["In", "4c", 0.1263, 0.4805, 0.8717], ["Se", "2a", 0, 0.7727, 0], ["S", "2b", 0, 0.2086, 0.5], ["S", "4c", 0.25, 0.7368, 0.7243]], "relaxed_in": "r²SCAN", "starting_structure": "a calculated one from the Open Quantum Materials Database"}, "values": {"host_band_gap_eV": 1.09, "stable_charges": [2, 1, 0], "further_charges_may_be_stable": true, "transition_levels": [{"charges": "+2/+1", "above_valence_band_eV": 1.04, "below_conduction_band_eV": 0.04, "kind": "shallow donor"}, {"charges": "+1/0", "above_valence_band_eV": 1.08, "below_conduction_band_eV": 0.01, "kind": "shallow donor"}], "formation_energy_with_fermi_level_at_valence_band_top_eV": {"+2": -0.49, "+1": 0.56, "0": 1.63}, "formation_energy_with_fermi_level_in_mid_gap_eV": 0.6, "growth_for_these_energies": {"favours_the_defect": "most", "chemical_potentials_from_elements_at_0_K_eV": {"In": -0.49, "Cu": 0.0}, "in_equilibrium_with": ["solid CuInS₂ from the Materials Project", "solid InSe from the Materials Project"]}, "opposite_growth": {"chemical_potentials_from_elements_at_0_K_eV": {"In": -1.27, "Cu": 0.0}, "in_equilibrium_with": ["solid CuInSe₂ from the Materials Project", "solid Cu₂InS₃ from Alexandria"], "adds_to_formation_energy_eV": 0.78}}, "ground_state": {"method": "r²SCAN", "program": "our DFT code", "energy_above_hull_meV_per_atom": 3, "magnetic_order": "none"}, "notes_on_the_results": {"notes": ["Charges from +2 to 0 were calculated, in a supercell of 48 atoms whose images lie 10.5 Å apart. There, at one mean-value k-point, away from Γ, VASP relaxed ten defect structures with PBEsol, and then, with r²SCAN, the best at each charge that the defect held. A relaxation stops, often at its first step in the second functional, once it is predicted to gain under 4 meV more in the first or 8 meV in the second, and that gain is counted. One that runs out of steps may have up to 50 meV left. The size correction (after Kumagai and Oba) uses a static permittivity of 11.1 to 11.9 by axis, from our DFT code's perturbation theory with r²SCAN. That functional gives this crystal a direct gap of only 0.29 eV, so the permittivity is a rough one, from a coarse k-mesh that avoids the points of high symmetry.", "Aligned by the mean electrostatic potential, HSE06's valence-band top lies 0.66 eV below r²SCAN's, and its conduction-band bottom 0.12 eV above r²SCAN's, whose gap is 0.30 eV with the supercell's settings. Unless it is said below, a deep level stays put while those edges move, so its depth changes by that edge's shift.", "The level (+2/+1) is shallow: no deeper state of its electron was found by a search that began in PBEsol, and a hydrogen-like model with a calculated band mass of 0.11 free-electron masses binds it by roughly 0.044 eV. The level (+1/0) is shallow: no deeper state of its electron was found by a search that began in PBEsol, and a hydrogen-like model with a calculated band mass of 0.11 free-electron masses binds it by roughly 0.011 eV.", "At a charge of +2, it has 3 S at 2.49 Å and 1 Se at 2.60 Å, where Cu had 3 S at 2.30 Å and 1 Se at 2.46 Å.", "At a charge of 0 it or the atoms near it can rearrange, but the best such structure that was found misses being stable by 0.15 eV where it comes nearest: it has 3 S at 2.61 to 2.72 Å, 1 In at 2.91 Å and 1 Se at 2.95 Å, where Cu had 3 S at 2.30 Å and 1 Se at 2.46 Å, and lies 0.7 Å off the site.", "These energies put the crystal 3 meV per atom above its competing phases of other formulas, which is within the functional's error, so it is taken as level with them, which narrows the chemical potentials' range or fixes them.", "No run was made at a negative charge, since the search stops where PBEsol shows no level of the defect's own for more electrons, so such a state isn't ruled out.", "With the Fermi level less than 0.24 eV above the valence-band top its energy is below zero, so it would form until it had pushed the Fermi level back."]}, "run_times": {"this_property": ["Our DFT code, r²SCAN single point (8 atoms, 48 k-points): 8 s on 4 vCPUs (AMD EPYC).", "Our DFT code, HSE06 single point (8 atoms, 100 k-points): 77 s on 16 vCPUs (AMD EPYC).", "Our DFT code, r²SCAN single point with band energies (8 atoms, 135 k-points, bands at 4 k-points): 17 s on 4 vCPUs (AMD EPYC).", "Our DFT code, r²SCAN DFPT permittivity and Born charges with their ground state (8 atoms, 48 k-points): 1.9 min on 16 vCPUs (AMD EPYC).", "Our DFT code, r²SCAN DFPT Γ-point phonons with their ground state (8 atoms, 48 k-points): 12 min on 16 vCPUs (AMD EPYC).", "pydefect, finite-size charge corrections, 5 runs: 2 s each on 4 vCPUs (AMD EPYC), summing to 10 s.", "Its runs, timed or not, include those on the perfect crystal, and any on an element, but not those behind its hull of competing phases."]}}